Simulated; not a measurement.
{"formula": "SrHg4F12", "space_group": "Im-3", "property": "magnetic ground state among collinear orders", "method": {"name": "r²SCAN", "program": "dft", "known_error": "On oxides and halides that come out as metals without a U in our tests, it told rightly whether a magnet has a net moment or is an antiferromagnet in 25 of 44, and gave moments to 32 of 38 that have no magnetic order. Its competing phases and elements may have used any of our builds. Put on one zero, their energies agreed within 0.13 meV per atom in nine of ten, but about one magnetic run in fifty ended in another state."}, "notes": ["The moments are spins alone, and a site's is that within a sphere whose radius is about 0.4 of its atom's shortest bond.", "The values with spin–orbit coupling rest on a further run, with no atom moved and the spins started along c. All the others leave it out.", "The polarisation is averaged over about 0.1 eV.", "Without a U, r²SCAN can turn an insulating oxide or halide with moments into a metal.", "r²SCAN can give a metal moments that are too large, or that the real one lacks, and can choose the wrong order."], "caution": "Some of these results are doubtful; see the notes after them.", "structure": {"cell": {"a": 8.604}, "sites": [["Sr", "2a", 0, 0, 0], ["Hg", "8c", 0.25, 0.25, 0.25], ["F", "24g", 0, 0.1923, 0.2504]], "relaxed_in": "r²SCAN", "starting_structure": "a calculated one from the Alexandria database"}, "values": {"magnetic_order": "ferromagnetic", "kind_of_order_is_decided_in_this_method": false, "net_moment_μB_per_formula_unit": 0.52, "magnetisation_T": 0.019, "site_moments_μB": {"Hg": 0.05, "F": 0.03}, "spin_polarisation_at_fermi_level_percent": 2, "with_spin_orbit": {"net_spin_moment_μB_per_formula_unit": 0.83}, "without_it_on_the_same_k_points": {"net_spin_moment_μB_per_formula_unit": 0.98}, "list_of_orders": [{"order": "parallel spins", "energy_meV_per_magnetic_atom": -5.1}, {"order": "no moments", "energy_meV_per_magnetic_atom": 0}]}, "ground_state": {"method": "r²SCAN", "program": "dft", "energy_above_hull_meV_per_atom": 55}, "notes_on_the_results": {"notes": ["By their coarse meshes of k-points, the list's energies can be several meV off.", "The magnetic order is undecided, since the lowest states are too close to rank with confidence. One of them has no moments, and the values are for another. The pairs that F bridges at over 140° are Hg–F–Hg at 4.30 Å (154°).", "This is the lowest state found from six collinear starts. The list's distances and energies, per Hg, are from rougher runs with fewer k-points, on the structure relaxed from parallel spins. With the full k-points, and relaxed only where that promised a gain, the best other state lies 1.9 meV per Hg higher.", "The ground state's Fermi level lies about 0.4 eV below a gap of about 1.9 eV, with 2 holes between them for every 17 atoms. It isn't a half-metal: the majority spin has a gap of 2.00 eV, but the Fermi level lies 0.29 eV below it.", "Its states at the Fermi level have no value with spin–orbit coupling, since the ground state and the further runs with it and without it don't all have the same net moment, which may or may not be the coupling's doing."]}}